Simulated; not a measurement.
{"formula": "Cs2NpI2Br4", "space_group": "I4/mmm", "property": "effective masses", "method": {"name": "r²SCAN+rVV10 without spin–orbit coupling or phonons, as the bare bands' conductivity masses, averaged over each edge's carriers at 300 K", "program": "The DFT code and BoltzTraP2 26.3.1"}, "notes": ["A carrier's mass is the harmonic mean over directions.", "The distance to the next band is the least at one k-point, among the states within 0.1 eV of the edge.", "A density-of-states mass is that of one band with both spins which would hold as many carriers.", "The moments are held in their order, which a real crystal may have lost at 300 K. Another order, even of nearly the same energy, can halve or double a heavy mass.", "In reality an actinide's 5f bands are much changed by spin–orbit coupling and by correlation, which are left out, so the figures for any edge that is made of them are only a rough guide.", "Coordinates of k are in the reciprocal axes of the conventional cell.", "The remaining notes are on the crystal's structure and ground state.", "A partly filled 5f shell has several states in r²SCAN, and a calculation can end in one that is up to 0.1 eV per atom above the lowest, with another gap and another ranking of the magnetic orders.", "The ground state's moments on neptunium are the spins alone, without the orbital moments that spin–orbit coupling brings. The real moments on neptunium, and their order, may be quite different, or they may vanish.", "r²SCAN puts the filled 5f levels of neptunium too high and the empty ones too low, so the real gap may be much wider than r²SCAN's, as it was by 1.5 to 2 eV in our tests of three dioxides.", "The ground state leaves out spin–orbit coupling, which may narrow its gap.", "r²SCAN+rVV10 can choose the wrong magnetic order, or give one to a crystal that really has none."], "caution": "Some of these results are doubtful; see the notes after them.", "structure": {"cell": {"a": 7.962, "c": 11.341}, "sites": [["Cs", "4d", 0, 0.5, 0.25], ["Np", "2a", 0, 0, 0], ["I", "4e", 0, 0, 0.2639], ["Br", "8h", 0.2445, 0.2445, 0]], "relaxed_in": "r²SCAN+rVV10", "starting_structure": "a calculated one from the Alexandria database"}, "values": {"electron_mass_mₑ": 5.0, "electron_masses_by_direction_mₑ": {"in the ab plane": 6.9, "along c": 3.2}, "electron_density_of_states_mass_mₑ": 6.1, "effective_density_of_conduction_states_at_300_K_per_cm3": 3.8e+20, "conduction_bottom_at": "zone-boundary point k = (0.5, 0, 0.5)", "distance_to_the_next_conduction_band_of_its_spin_eV": 0.0, "distance_to_the_conduction_bottom_of_the_other_spin_eV": 0.7, "hole_mass_mₑ": 3.0, "hole_masses_by_direction_mₑ": {"in the ab plane": 3.1, "along c": 2.9}, "hole_density_of_states_mass_mₑ": 4.2, "effective_density_of_valence_states_at_300_K_per_cm3": 2.2e+20, "valence_top_at": "zone-boundary point k = (0.5, 0, 0.5)", "distance_to_the_next_valence_band_of_its_spin_eV": 0.02, "distance_to_the_valence_top_of_the_other_spin_eV": 0.22}, "ground_state": {"method": "r²SCAN+rVV10", "program": "dft", "energy_above_hull_meV_per_atom": 6, "magnetic_order": "ferromagnetic", "kind_of_order_is_decided_in_this_method": false}, "notes_on_the_results": {"notes": ["HSE06 puts the valence top at Γ, so the holes' masses may differ from these.", "The gap of these bands, 1.48 eV, is well under HSE06's, 2.53, so their edges may be other states than the real ones, or have other shapes.", "The remaining notes are on the crystal's structure and ground state.", "The magnetic order is undecided, since the states that were compared may fill their orbitals differently."], "on_the_method": {"known_error": "We have no test on magnets or on bands as narrow as its electrons' and holes', whose masses depend strongly on the functional, and whose real carriers often hop as small polarons."}}, "run_times": {"this_property": ["r²SCAN+rVV10 single point with band energies, 5 runs (9 atoms, 5×5×5 k-mesh, spin-polarised): from 47 s (bands at 22 k-points) to 1.8 min (bands at 244 k-points) on 16 vCPUs (Intel Xeon), summing to 6.5 min.", "BoltzTraP2, band interpolation and Boltzmann transport (9 atoms, 11 bands, 358 irreducible k-points): 6 s on 4 vCPUs (Intel Xeon).", "Together these used 1.7 vCPU-hours."]}}